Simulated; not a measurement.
{"formula": "Rb3OBr", "space_group": "Pm-3m", "property": "Seebeck coefficient against doping and temperature", "of": {"carriers": "holes"}, "method": {"name": "Boltzmann equation at a constant relaxation time, on HSE06's bands with spin–orbit coupling, as our own script fitted them to its levels and r²SCAN's", "program": "The DFT code and BoltzTraP2 26.3.1", "known_error": "In our tests on 16 doped crystals with gaps under 1 eV in r²SCAN, it missed 66 measured coefficients by 20 μV/K in the median, and nine in ten by under 70."}, "notes": ["BoltzTraP2 interpolated the bands from 191 k-points that symmetry leaves distinct, and misses further points near the edges by about 1 meV.", "Each mass is that of one parabolic band with as many holes and the same conductivity or Seebeck coefficient.", "While one sign of carrier conducts, the coefficient depends on how the relaxation time changes with energy, and not on its length. The second set of values has scattering in proportion to the density of states, which in doped crystals missed measurements by more, nearly always falling short, and sometimes had the wrong sign.", "Doping only moves the Fermi level in the static crystal's bands, which is crude at 10²¹ per cm³. Phonon drag and polarons are left out, and whether the crystal can be so doped or so heated isn't calculated.", "The remaining notes are on the crystal's structure and ground state.", "A real form can lie above another if it is made at high pressure or temperature. DFT can also misrank two forms, as r²SCAN puts rutile above anatase, and hcp Co above bcc."], "caution": "Some of these results are doubtful; see the notes after them.", "values": {"net_doping_per_cm3": [1e+18, 1e+19, 1e+20, 1e+21], "seebeck_coefficient_microvolt_per_K": {"300 K": [715, 517, 322, 153], "600 K": [810, 612, 414, 222], "900 K": [846, 648, 450, 253]}, "seebeck_coefficient_with_scattering_by_density_of_states_microvolt_per_K": {"300 K": [638, 441, 249, 97], "600 K": [766, 568, 372, 198], "900 K": [815, 638, 441, 253]}, "conductivity_over_relaxation_time_1e18_per_ohm_m_s": {"300 K": [0.02, 0.2, 2.0, 20], "600 K": [0.019, 0.19, 1.9, 19], "900 K": [0.018, 0.18, 1.8, 18]}, "undoped_seebeck_coefficient_microvolt_per_K": {"900 K": -473}, "undoped_seebeck_coefficient_with_scattering_by_density_of_states_microvolt_per_K": {"900 K": -872}, "undoped_conductivity_over_relaxation_time_1e18_per_ohm_m_s": {"900 K": 0.00064}, "undoped_carriers_of_each_sign_per_cm3": {"900 K": 7300000000000000.0}, "fermi_level_below_the_valence_band_top_eV": {"300 K": [-0.14, -0.08, -0.02, 0.06], "600 K": [-0.35, -0.23, -0.11, 0.02], "900 K": [-0.58, -0.4, -0.22, -0.03]}, "conductivity_mass_in_electron_masses": {"300 K": [1.4, 1.4, 1.4, 1.4], "600 K": [1.5, 1.5, 1.5, 1.5], "900 K": [1.5, 1.5, 1.5, 1.6]}, "seebeck_mass_in_electron_masses": {"300 K": [5.6, 5.6, 5.7, 6.3], "600 K": [5.8, 5.8, 5.8, 5.8], "900 K": [5.1, 5.1, 5.1, 5.0]}, "highest_power_factor_over_relaxation_time_1e10_W_per_m_K2_s": {"300 K": 46, "600 K": 93, "900 K": 120}, "doping_at_that_power_factor_per_cm3": {"300 K": 1e+21, "600 K": 1e+21, "900 K": 1e+21}, "seebeck_coefficient_at_that_power_factor_microvolt_per_K": {"300 K": 153, "600 K": 222, "900 K": 253}, "gap_of_these_bands_eV": 1.61}, "structure": {"cell": {"a": 5.426}, "sites": [["Rb", "3c", 0, 0.5, 0.5], ["O", "1b", 0.5, 0.5, 0.5], ["Br", "1a", 0, 0, 0]], "relaxed_in": "r²SCAN+rVV10", "starting_structure": "a calculated one from the Materials Project"}, "ground_state": {"method": "r²SCAN+rVV10", "program": "dft", "energy_above_hull_meV_per_atom": 24, "magnetic_order": "none"}, "notes_on_the_results": {"notes": ["The bands are r²SCAN's, corrected by a fit to HSE06's own levels at 56 k-points. Near the edges the fit misses a point that is left out of it by about 1 meV, on average.", "The bands have a gap of 1.61 eV, against a gap of 0.83 eV in r²SCAN with spin–orbit coupling.", "Within 0.3 eV of their top, the valence bands have maxima at Γ (one valley, shared by 3 bands).", "At 900 K and light doping, the undoped crystal's own electrons and holes shrink the second set's values, which then hang on the gap.", "The undoped values hang on the gap, and the coefficient above all on the assumption that electrons and holes have the same relaxation time. At 900 K they hold only for a perfect crystal, since a real one's defects can outnumber so few carriers. At 900 K the coefficient can be tens of μV/K off, since the sums count no state over 18 kT from the Fermi level. At 300 and 600 K the gap is too wide for the sums to give them.", "The highest power factor is sought among the dopings of 10¹⁷ to 10²¹ per cm³ that give the coefficient the carriers' own sign, and leave the Fermi level within 0.5 eV of the gap. At 300, 600 and 900 K it is still rising at one of those limits.", "The remaining notes are on the crystal's structure and ground state.", "The crystal lies 24 meV per atom above another structure of this formula, one built by analogy with a form of Rb₃OCl, in space group Pnma.", "At its size, the gap in r²SCAN+rVV10 is typically 20 to 40% too narrow, by our tests, and can be under half the real one."]}, "run_times": {"this_property": ["r²SCAN single point, 2 runs (5 atoms): 5 s (54 k-points) and 6 s (256 k-points) on 4 vCPUs (AMD EPYC).", "r²SCAN single point with band energies, 2 runs (5 atoms, 128 k-points): 6 s (bands at 2 k-points) and 8 s (bands at 48 k-points) on 4 vCPUs (AMD EPYC).", "r²SCAN+SOC single point with band energies, 3 runs (5 atoms, 108 k-points): from 7 s (bands at 8 k-points) to 9 s (bands at 29 k-points) on 4 vCPUs (AMD EPYC), summing to 25 s.", "r²SCAN+SOC single point with band energies, 2 runs (5 atoms, 108 k-points): 7 s (bands at 71 k-points) and 9 s (bands at 100 k-points) on 16 vCPUs (AMD EPYC).", "Gaussian-process model of a hybrid's correction to the bands, 3 runs: 1 to 2 s each on 4 vCPUs (AMD EPYC), summing to 5 s.", "HSE06+SOC single point with band energies, 2 runs (5 atoms, 54 k-points, light settings): 32 s (bands at 28 k-points) and 34 s (bands at 20 k-points) on 16 vCPUs (AMD EPYC).", "BoltzTraP2, band interpolation and Boltzmann transport (5 atoms, 4 bands, 191 irreducible k-points): 4 s on 4 vCPUs (AMD EPYC).", "BoltzTraP2, band interpolation and search for valleys (5 atoms, 4 bands, 191 irreducible k-points): 3 s on 4 vCPUs (AMD EPYC).", "Together these used 26 vCPU-minutes."]}}